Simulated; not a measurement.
{"formula": "Ni8N", "space_group": "Fm-3m", "property": "phonon-limited electrical resistivity", "method": {"name": "Harmonic phonons and their coupling to each spin's electrons by linear response in PBEsol, without spin–orbit coupling, and then the Boltzmann equation with the spins held in the ground state's order, whose result our own script scales to the converged plasma energies", "program": "dft", "known_error": "It leaves out magnons and disorder of the spins, and in our tests it gave 0.24 to 0.79 times the measured resistivities of seven magnets that are ordered at 300 K, and Fe's current a polarisation of 21%, against 77% measured in a film (arXiv:2412.20531)."}, "notes": ["The mesh of phonons stands for a supercell 12 Å wide.", "The current is shared between the spins by Ziman's formula, as if only phonons scattered, and no collision flipped a spin.", "Magnons and disorder of the spins are left out. They add to the resistivity and mix the two spins' currents, the more so the nearer the ordering temperature is, which isn't calculated here.", "A magnet's phonons are interpolated plainly, with no correction from the mesh for the Fermi surface, which can put λ a fifth or more off.", "These numbers are for spins that are held in order, which can itself make directions differ. If the real crystal orders only below 300 K, or not at all, then at 300 K its current isn't polarised, and any disordered moments may scatter more than the phonons do.", "It's in PBEsol since we don't run r²SCAN's linear response on magnets.", "The remaining notes are on the crystal's structure and ground state.", "r²SCAN can give a metal moments that are too large, or that the real one lacks, and can choose the wrong order."], "caution": "Some of these results are doubtful; see the notes after them.", "values": {"resistivity_300K_microohm_cm": 26, "current_weighted_mean_free_path_300K_nm": 4.8, "currents_spin_polarisation_towards_the_majority_percent": 7, "carriers_by_spin": {"majority": {"plasma_energy_eV": 2.2, "states_at_fermi_level_per_eV_per_atom": 0.41, "electron_phonon_coupling_lambda": 0.23, "transport_electron_phonon_coupling": 0.23}, "minority": {"plasma_energy_eV": 2.0, "states_at_fermi_level_per_eV_per_atom": 0.7, "electron_phonon_coupling_lambda": 0.21, "transport_electron_phonon_coupling": 0.22}}}, "structure": {"cell": {"a": 7.147}, "sites": [["Ni", "8c", 0.25, 0.25, 0.25], ["Ni", "24e", 0.2576, 0, 0], ["N", "4a", 0, 0, 0]], "relaxed_in": "r²SCAN", "starting_structure": "a guess, made by putting other elements into another crystal's structure, and relaxing or resizing it with learned potentials"}, "ground_state": {"method": "r²SCAN", "program": "dft", "energy_above_hull_meV_per_atom": 79, "magnetic_order": "ferromagnetic"}, "notes_on_the_results": {"notes": ["The values aren't for the structure given, but for the one to which it relaxes again in PBEsol, where its volume is 1.3% smaller. The moments within its atoms' spheres are 41% below the ground state's, and its net moment is 2.14 μB per formula unit, against the ground state's 3.48.", "Any mean free path isn't scaled to the converged plasma energies, and its convergence wasn't checked. With an eighth of the points on the mesh for the Fermi surface, the resistivity differs by 9%. For any spin that carries much of the current, the full mesh's density of states is within 3% of the converged one. The phonons' own mesh wasn't refined. At q = (0.5, 0.5, 0.5) in the reciprocal axes of the cell that is given, where a distortion would double the primitive cell, the phonons are merely interpolated, so an instability there could be missed.", "The remaining notes are on the crystal's structure and ground state.", "The crystal's relaxation began in space group I4/mmm with 9 atoms in the primitive cell, and ended within 0.03 Å of the higher symmetry of space group Fm-3m."]}, "run_times": {"this_property": ["PBEsol single point, 2 runs (9 atoms, spin-polarised): 6 s (5×5×5 k-mesh) and 17 s (1,024 k-points) on 4 vCPUs (Intel Xeon).", "PBEsol relaxation (9 atoms, 432 k-points, spin-polarised, 6 steps): 18 s on 4 vCPUs (Intel Xeon).", "PBEsol DFPT electron–phonon coupling with its ground state and Boltzmann resistivity (9 atoms, 432 k-points, 16-point q-mesh, 8,192-point fine k- and q-mesh, spin-polarised): 89 min on 60 vCPUs (Intel Xeon).", "Together these used 89 vCPU-hours."]}}